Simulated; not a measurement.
{"title": "The residual resistivity of TiSi (FeB type) with vacancies on sites of Ti, 12.0 for each 100 of all its sites, which is 24% of its Ti sites", "composition, at.%": {"Ti": 43.2, "Si": 56.8}, "the perfect crystal": "TiSi (FeB type), Pnma (62)", "series": ["The residual resistivity of TiSi (FeB type) with vacancies on sites of Ti", "The residual resistivity of TiSi (FeB type) with defects, about 12 for each 100 of all the crystal's sites", "The residual resistivity of silicides with vacancies on sites of the other element, about 12 for each 100 of all the crystal's sites"], "method": "The Kubo–Greenwood formula, summed by our own script on the levels and velocities of plane-wave PAW DFT in VASP 6.6.1, in r²SCAN, PBEsol and LDA, all on structures that PBEsol relaxed at 400 eV on 2×2×2 k-points. Each method has one self-consistent run on each cell, on 8 other inequivalent k-points, at 400 eV, with a Gaussian smearing of 0.1 eV and the PBE PAW datasets Si and Ti_pv. The runs have no spin, and no moments were tried. A periodic cell conducts perfectly by itself, so each one's conductivity, as a mean over directions, was summed with an added scattering rate η of 0.1 to 0.5 eV (a Lorentzian's half width), and fitted to 1/(ρ + aη) + cη. The result is the cells' mean ρ, and the extrapolation is our own. The atoms are at rest, so it leaves out phonons, as well as grain boundaries, surfaces, spin–orbit coupling and localisation beyond the cell.", "structures found by": "Three supercells of different shapes each had 96 Ti and 96 Si sites. In each, 23 random Ti atoms were taken out. Each cell was shaken and relaxed on the learned potential PET-MAD, and PBEsol then relaxed its atoms and its cell. The disorder is frozen in, and wasn't annealed. We didn't calculate whether the crystal would hold so much, or would hold it in this form, so a real film may instead have other defects, clusters or a second phase.", "our tests": "We compared about 680 of our results with about 3 defects for each 100 sites, in PBEsol, with the dilute limit by another method and program, which they needn't match exactly. In hosts with ample carriers, about 530 defects with no spin gave a median of 0.99 times that limit, with four fifths between 0.78 and 1.22 times, and all between 0.3 and 2.5. Another 70 weak scatterers, whose limit is under 5 µΩ·cm, gave 0.8 to 2.3 times, and 34 that were run with spin 0.2 to 1.9. In semimetals and other hosts with few carriers, 46 gave 0.1 to 3.3 times. That leaves out the cases that we call unresolved and ten whose guests lay in another place, and no larger amount was compared. The functionals share these errors, so their spread is no bound on them.", "lab check": "This method narrowly passed its lab check on crystals. r²SCAN (or PBEsol, for three with moments) was off by a factor of 1.32 on average, where our limit for passing is 1.35, against the measured residual resistivities of 21 crystals with 2 to 26% of vacancies or solutes. It gave 0.6 to 1.3 times the measured value, but 3.5 times for one nitride whose perfect crystal is unstable. It put in the right order all ten pairs that differ only in amount, and whose measured values differ by over 20%. None had interstitials or exchanged atoms, and none was of NiAl, TiN, Ru, Mo, Rh or Ir.", "doubts": ["Some of these results are doubtful; see the notes after them."], "results": {"r²SCAN": {"the residual resistivity, in µΩ·cm": 206, "the same from each cell alone, µΩ·cm": [196, 213, 210], "the same from η of 0.2 to 0.6 eV, µΩ·cm": 208, "the same for the perfect crystal, which should give zero, µΩ·cm": 35.7, "states at the Fermi level, per eV and atom": 0.52, "the perfect crystal's states there": 0.24}, "PBEsol": {"the residual resistivity, in µΩ·cm": 201, "the same from each cell alone, µΩ·cm": [191, 208, 204], "the same from η of 0.2 to 0.6 eV, µΩ·cm": 203, "the same for the perfect crystal, which should give zero, µΩ·cm": 35.9, "states at the Fermi level, per eV and atom": 0.58, "the perfect crystal's states there": 0.27}, "LDA": {"the residual resistivity, in µΩ·cm": 202, "the same from each cell alone, µΩ·cm": [192, 208, 205], "the same from η of 0.2 to 0.6 eV, µΩ·cm": 203, "the same for the perfect crystal, which should give zero, µΩ·cm": 36.3, "states at the Fermi level, per eV and atom": 0.58, "the perfect crystal's states there": 0.28}}, "the methods' range, as % of their mean": 2, "the resistivity over the number of defects for each 100 of all the sites, µΩ·cm": {"r²SCAN": 17, "PBEsol": 17, "LDA": 17}, "each element's rough share of the states at the Fermi level within the atoms' spheres, in r²SCAN, %": {"Ti": 89, "Si": 11}, "the relaxed cells, in PBEsol": {"density, g/cm³": 3.81, "the perfect crystal's density, g/cm³": 4.34, "swelling over the perfect crystal with as many sites, % by volume (unsure by 0.5 points or more)": -3.3, "the largest principal strain of any cell against the perfect crystal, at equal volumes, % (unsure by up to 2 points)": 1.4, "rms move of the atoms from their sites, Å": 0.17, "shortest and typical distance from an atom of the first element to the nearest of the second, Å": {"Ti–Ti": [2.94, 3.08], "Ti–Si": [2.45, 2.51], "Si–Si": [2.3, 2.37]}}, "the first cell": {"vectors, Å": [[-12.956, 0.004, -0.04], [0.004, -14.183, -0.039], [0.046, 0.041, 14.761]], "atoms, Å": [["Si", -3.03, -9.74, 4.15], ["Si", -3.69, -8.07, 0.69], ["Si", -0.25, -8.03, 1.74], ["Si", -6.05, -9.79, 3.11], ["Si", -2.71, -9.83, 8.9], ["Si", -3.52, -7.98, 5.78], ["Si", -0.37, -8.04, 6.7], ["Si", -6.06, -9.68, 8.08], ["Si", -2.99, -9.72, 13.96], ["Si", -3.58, -8.07, 10.42], ["Si", -0.22, -7.9, 11.57], ["Si", -6.09, -9.7, 13.07], ["Si", -3.01, -6.22, 4.26], ["Si", -3.49, -4.42, 0.63], ["Si", -0.3, -4.47, 1.76], ["Si", -6.29, -6.11, 3.27], ["Si", -3.11, -6.27, 8.95], ["Si", -3.53, -4.42, 5.69], ["Si", -0.33, -4.35, 6.7], ["Si", -6.59, -6.16, 8.4], ["Si", -2.91, -6.2, 14.02], ["Si", -3.44, -4.39, 10.45], ["Si", -0.12, -4.4, 11.58], ["Si", -6.27, -6.07, 13.0], ["Si", -2.9, -2.66, 4.23], ["Si", -3.43, -0.86, 0.72], ["Si", -0.34, -0.85, 1.69], ["Si", -6.33, -2.79, 3.28], ["Si", -2.67, -2.53, 9.0], ["Si", -3.41, -0.93, 5.7], ["Si", -0.36, -0.92, 6.73], ["Si", -6.49, -2.6, 8.37], ["Si", -2.85, -2.53, 13.97], ["Si", -3.13, -0.78, 10.67], ["Si", -0.4, -0.78, 11.43], ["Si", -6.14, -2.6, 13.0], ["Si", -3.09, -13.19, 4.14], ["Si", -3.74, -11.44, 0.76], ["Si", -0.2, -11.48, 1.75], ["Si", -6.07, -13.21, 3.09], ["Si", -2.59, -13.33, 9.04], ["Si", -3.4, -11.39, 5.75], ["Si", -0.37, -11.49, 6.69], ["Si", -6.32, -13.36, 8.18], ["Si", -2.87, -13.22, 14.01], ["Si", -3.23, -11.53, 10.5], ["Si", -0.31, -11.56, 11.46], ["Si", -6.07, -13.32, 12.88], ["Si", -9.69, -9.67, 4.02], ["Si", -10.01, -7.99, 0.69], ["Si", -6.62, -8.01, 1.68], ["Si", -12.3, -9.73, 3.1], ["Si", -9.47, -9.7, 8.99], ["Si", -10.03, -7.99, 5.76], ["Si", -6.51, -7.86, 6.6], ["Si", -12.71, -9.74, 8.14], ["Si", -9.4, -9.75, 13.97], ["Si", -9.93, -7.91, 10.39], ["Si", -6.61, -8.04, 11.42], ["Si", -12.66, -9.74, 12.89], ["Si", -9.45, -6.22, 4.18], ["Si", -9.98, -4.46, 0.72], ["Si", -6.82, -4.44, 1.62], ["Si", -12.56, -6.3, 3.1], ["Si", -9.93, -6.11, 8.63], ["Si", -10.05, -4.44, 5.78], ["Si", -6.66, -4.4, 6.81], ["Si", -12.43, -6.2, 7.97], ["Si", -9.42, -6.1, 13.92], ["Si", -9.98, -4.39, 10.61], ["Si", -6.72, -4.33, 11.38], ["Si", -12.49, -6.12, 12.97], ["Si", -9.32, -2.76, 4.2], ["Si", -10.01, -0.89, 0.65], ["Si", -6.74, -0.91, 1.78], ["Si", -12.73, -2.64, 3.15], ["Si", -9.21, -2.55, 9.14], ["Si", -9.98, -0.87, 5.57], ["Si", -6.77, -0.89, 6.68], ["Si", -12.62, -2.68, 8.13], ["Si", -9.44, -2.68, 13.97], ["Si", -10.02, -0.77, 10.52], ["Si", -6.73, -0.85, 11.41], ["Si", -12.78, -2.5, 13.01], ["Si", -9.56, -13.2, 4.03], ["Si", -10.06, -11.52, 0.79], ["Si", -6.54, -11.46, 1.54], ["Si", -12.51, -13.24, 3.1], ["Si", -9.26, -13.32, 9.03], ["Si", -10.01, -11.47, 5.56], ["Si", -6.68, -11.52, 6.65], ["Si", 0.01, -13.31, 8.24], ["Si", -9.4, -13.22, 13.96], ["Si", -10.06, -11.57, 10.4], ["Si", -6.57, -11.38, 11.45], ["Si", -12.91, -13.32, 12.94], ["Ti", -2.08, -9.77, 1.77], ["Ti", -4.4, -7.89, 3.1], ["Ti", -1.14, -7.99, 4.28], ["Ti", -1.12, -7.85, 9.24], ["Ti", -5.33, -9.76, 5.51], ["Ti", -2.01, -9.64, 11.62], ["Ti", -4.35, -7.89, 12.84], ["Ti", -1.1, -7.98, 14.12], ["Ti", -2.12, -6.25, 1.83], ["Ti", -4.34, -4.39, 3.02], ["Ti", -1.14, -4.51, 4.29], ["Ti", -5.31, -6.18, 0.59], ["Ti", -2.01, -6.17, 6.72], ["Ti", -4.41, -4.26, 8.04], ["Ti", -1.11, -4.52, 9.24], ["Ti", -2.06, -6.18, 11.6], ["Ti", -4.31, -4.38, 12.85], ["Ti", -1.09, -4.43, 14.13], ["Ti", -5.23, -6.14, 10.51], ["Ti", -2.11, -2.69, 1.83], ["Ti", -4.4, -0.93, 3.08], ["Ti", -1.14, -0.79, 4.3], ["Ti", -5.3, -2.65, 0.64], ["Ti", -4.41, -0.85, 8.05], ["Ti", -5.3, -2.59, 5.6], ["Ti", -1.97, -2.77, 11.6], ["Ti", -5.09, -2.51, 10.51], ["Ti", -2.1, -13.18, 1.82], ["Ti", -1.1, -11.5, 4.26], ["Ti", -5.32, -13.39, 0.51], ["Ti", -2.09, -13.28, 6.61], ["Ti", -4.37, -11.65, 8.05], ["Ti", -5.3, -13.32, 5.52], ["Ti", -4.3, -11.53, 12.83], ["Ti", -1.12, -11.43, 14.16], ["Ti", -5.12, -13.27, 10.41], ["Ti", -8.45, -9.77, 1.73], ["Ti", -7.64, -8.04, 4.26], ["Ti", -11.83, -9.75, 0.48], ["Ti", -8.47, -9.77, 6.65], ["Ti", -11.85, -9.76, 5.57], ["Ti", -8.57, -9.73, 11.55], ["Ti", -10.78, -7.97, 12.82], ["Ti", -7.62, -7.92, 14.07], ["Ti", -11.76, -9.71, 10.44], ["Ti", -8.56, -6.26, 1.79], ["Ti", -10.91, -4.43, 3.07], ["Ti", -11.81, -6.21, 0.58], ["Ti", -8.44, -6.2, 6.64], ["Ti", -11.82, -6.21, 5.47], ["Ti", -8.43, -6.24, 11.47], ["Ti", -11.75, -6.17, 10.38], ["Ti", -8.59, -2.63, 1.78], ["Ti", -10.85, -0.95, 3.04], ["Ti", -7.64, -0.83, 4.28], ["Ti", -11.82, -2.67, 0.59], ["Ti", -8.55, -2.66, 6.7], ["Ti", -10.88, -0.83, 7.96], ["Ti", -11.82, -2.6, 5.5], ["Ti", -8.53, -2.59, 11.59], ["Ti", -10.88, -0.8, 12.89], ["Ti", -7.6, -0.85, 14.13], ["Ti", -11.78, -2.55, 10.47], ["Ti", -8.49, -13.27, 1.73], ["Ti", -7.63, -11.46, 4.25], ["Ti", -11.83, -13.3, 0.49], ["Ti", -8.56, -13.24, 6.63], ["Ti", -10.91, -11.58, 7.93], ["Ti", -7.6, -11.42, 9.14], ["Ti", -11.83, -13.29, 5.56], ["Ti", -8.47, -13.2, 11.61], ["Ti", -10.86, -11.51, 12.81], ["Ti", -7.6, -11.5, 14.0]]}, "notes_on_the_results": {"doubts": ["The perfect crystal should give zero, but gives 36 µΩ·cm in r²SCAN, 36 µΩ·cm in PBEsol and 36 µΩ·cm in LDA, as the fit can take low transitions between a crystal's own bands for scattering. But these cells' spectrum in PBEsol is flat on average up to 0.3 eV, and each method's value is within 10% of what its lowest 0.05 eV gives with no fit, so the fit probably doesn't err so here.", "The perfect crystal has few or slow carriers, which so few k-points sample poorly, so with few or weak defects the value may be off severalfold."]}, "run_times": ["relaxations with the learned potential PET-MAD, and not DFT, 4 runs (169 to 192 atoms): 29 to 41 s each on 4 vCPUs (AMD EPYC, Intel Xeon).", "PBEsol relaxation, in VASP, 4 runs (169 to 192 atoms): 1,471 to 3,188 s each on 32 vCPUs (AMD EPYC, Intel Xeon).", "r²SCAN single point with optical matrix elements, in VASP, 6 runs (169 to 192 atoms): 2,264 to 3,193 s each on 32 vCPUs (AMD EPYC).", "PBEsol single point with optical matrix elements, in VASP, 6 runs (169 to 192 atoms): 1,313 to 1,934 s each on 32 vCPUs (AMD EPYC, Intel Xeon).", "LDA single point with optical matrix elements, in VASP, 6 runs (169 to 192 atoms): 1,094 to 2,069 s each on 32 vCPUs (AMD EPYC, Intel Xeon)."]}